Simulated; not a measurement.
{"formula": "TlCaVO4", "space_group": "P2_1/m", "property": "effective masses", "method": {"name": "r²SCAN+rVV10 without spin–orbit coupling or phonons, as the bare bands' conductivity masses, averaged over each edge's carriers at 300 K", "program": "The DFT code and BoltzTraP2 26.3.1"}, "notes": ["The layers lie in the ab plane.", "A carrier's mass is the harmonic mean over directions.", "The distance to the next band is the least at one k-point, among the states within 0.1 eV of the edge.", "Spin–orbit coupling on its heavy atoms can change the masses markedly.", "Coordinates of k are in the reciprocal axes of the conventional cell.", "The remaining notes are on the crystal's structure and ground state.", "In our tests on thirteen oxides of pentavalent V, the gap in r²SCAN was from 13% narrower than the measured one to 30% wider, and more often wider."], "caution": "Some of these results are doubtful; see the notes after them.", "values": {"electron_mass_mₑ": 4.3, "electron_masses_by_direction_mₑ": {"at 15° from a": 3.5, "along b": 3.6, "at 15° from the normal to the ab plane": 7.7}, "electron_mass_within_layers_mₑ": 3.6, "electron_density_of_states_mass_mₑ": 5.3, "effective_density_of_conduction_states_at_300_K_per_cm3": 3.1e+20, "conduction_bottom_at": "Γ", "distance_to_the_next_conduction_band_eV": 0.02, "hole_mass_mₑ": 1.4, "hole_masses_by_direction_mₑ": {"at 16° from c": 0.95, "at 16° from the normal to the bc plane": 1.5, "along b": 2.7}, "hole_mass_within_layers_mₑ": 1.7, "hole_density_of_states_mass_mₑ": 2.3, "effective_density_of_valence_states_at_300_K_per_cm3": 8.8e+19, "valence_top_at": "near k = (0.5, 0.21, −0.5)", "distance_to_the_next_valence_band_eV": 0.23}, "structure": {"cell": {"a": 5.921, "b": 5.699, "c": 7.321, "beta": 106.13}, "sites": [["Tl", "2e", 0.2199, 0.25, 0.414], ["Ca", "2e", 0.2843, 0.25, 0.9298], ["V", "2e", 0.7561, 0.25, 0.8461], ["O", "2e", 0.9231, 0.25, 0.69], ["O", "2e", 0.9499, 0.25, 0.0662], ["O", "4f", 0.43, 0.5141, 0.1764]], "relaxed_in": "r²SCAN+rVV10", "starting_structure": "a calculated one from the Alexandria database"}, "ground_state": {"method": "r²SCAN+rVV10", "program": "dft", "energy_above_hull_meV_per_atom": 55, "magnetic_order": "none"}, "notes_on_the_results": {"notes": ["With spin–orbit coupling the conduction bottom is at a point near k = (0.06, 0, 0.21), so the electrons' masses may differ from these."], "on_the_method": {"known_error": "We have no test on bands as narrow as its electrons', whose masses depend strongly on the functional, and whose real carriers often hop as small polarons, while in our tests the holes' masses of nine semiconductors were 13% off HSE06's."}}, "run_times": {"this_property": ["r²SCAN+rVV10 single point with band energies, 5 runs (14 atoms, 40 k-points): from 7 s (bands at 63 k-points) to 20 s (bands at 320 k-points) on 16 vCPUs (Intel Xeon), summing to 72 s.", "r²SCAN+rVV10 single point with band energies, 2 runs (14 atoms, 40 k-points): 10 s (bands at 2 k-points) and 15 s (bands at 23 k-points) on 4 vCPUs (Intel Xeon).", "BoltzTraP2, band interpolation and Boltzmann transport (14 atoms, 6 bands, 603 irreducible k-points): 31 s on 4 vCPUs (AMD EPYC).", "Together these used 23 vCPU-minutes."]}}